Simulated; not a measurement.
{"formula": "CaMgZnF6", "space_group": "P-31c", "property": "infrared spectrum", "method": {"name": "r²SCAN, from the harmonic vibrations at Γ and the Born charges", "program": "dft", "known_error": "In our tests of r²SCAN on 200 measured infrared and Raman lines of 41 crystals, half of the frequencies were within 1.6% and nine in ten within 7%, soft ones worst, but no intensity was compared with a measurement."}, "notes": ["By symmetry, the optical modes are 3A1g + 8Eg, seen in Raman spectra alone; 5A2u + 9Eu, seen in infrared spectra alone; and 4A1u + 5A2g, seen in neither.", "Only a few kinds of bond are examined in naming a mode's motion, so it may also stretch others.", "The lines are at their harmonic, transverse frequencies. Stability away from Γ wasn't calculated. Intensities are areas, averaged over directions and for a mole of the formula as it's written. A relative one has the largest as 100, and is null where symmetry forbids the line. Brackets give the direction of the field that is absorbed. Only the main shares of the kinetic energy are given.", "The remaining notes are on the crystal's structure and ground state.", "The gap of a halide in r²SCAN is typically 25 to 35% too narrow, by our tests."], "structure": {"cell": {"a": 5.21, "c": 9.728}, "sites": [["Ca", "2b", 0, 0, 0], ["Mg", "2c", "1/3", "2/3", 0.25], ["Zn", "2d", "2/3", "1/3", 0.25], ["F", "12i", 0.0066, 0.3568, 0.1385]], "relaxed_in": "r²SCAN", "starting_structure": "a calculated one from the Alexandria database"}, "values": {"infrared_active_lines": 14, "strongest_line_cm-1": 384, "its_intensity_km_per_mol": 719, "total_intensity_km_per_mol": 2262, "highest_polar_longitudinal_frequency_cm-1": 550, "lines": [{"frequency_cm-1": 97, "symmetry": "Eg", "relative_intensity": null, "raman_active": true, "kinetic_energy": "F 53%, Zn 37%"}, {"frequency_cm-1": 109, "symmetry": "A2g", "relative_intensity": null, "raman_active": false, "kinetic_energy": "Zn 63%, F 36%"}, {"frequency_cm-1": 124, "symmetry": "Eu (⊥ c)", "relative_intensity": 0, "raman_active": false, "kinetic_energy": "F 93%"}, {"frequency_cm-1": 128, "symmetry": "A2u (∥ c)", "relative_intensity": 15, "raman_active": false, "kinetic_energy": "F 67%, Zn 15%"}, {"frequency_cm-1": 151, "symmetry": "A2g", "relative_intensity": null, "raman_active": false, "kinetic_energy": "F 51%, Mg 33%, Zn 16%"}, {"frequency_cm-1": 156, "symmetry": "Eg", "relative_intensity": null, "raman_active": true, "kinetic_energy": "F 96%"}, {"frequency_cm-1": 158, "symmetry": "A2u (∥ c)", "relative_intensity": 1, "raman_active": false, "kinetic_energy": "Zn 39%, F 24%, Mg 21%"}, {"frequency_cm-1": 179, "symmetry": "Eu (⊥ c)", "relative_intensity": 4, "raman_active": false, "kinetic_energy": "Ca 66%, F 20%"}, {"frequency_cm-1": 192, "symmetry": "Eu (⊥ c)", "relative_intensity": 40, "raman_active": false, "kinetic_energy": "F 74%, Ca 24%"}, {"frequency_cm-1": 216, "symmetry": "Eg", "relative_intensity": null, "raman_active": true, "kinetic_energy": "F 73%, Zn 26%"}, {"frequency_cm-1": 222, "symmetry": "A1u", "relative_intensity": null, "raman_active": false, "kinetic_energy": "F 99%"}, {"frequency_cm-1": 223, "symmetry": "Eu (⊥ c)", "relative_intensity": 0, "raman_active": false, "kinetic_energy": "Ca 52%, Zn 29%, F 18%"}, {"frequency_cm-1": 241, "symmetry": "A1u", "relative_intensity": null, "raman_active": false, "kinetic_energy": "Ca 80%, F 20%"}, {"frequency_cm-1": 246, "symmetry": "A1g", "relative_intensity": null, "raman_active": true, "kinetic_energy": "F 100%"}, {"frequency_cm-1": 258, "symmetry": "A2g", "relative_intensity": null, "raman_active": false, "kinetic_energy": "F 78%, Mg 19%"}, {"frequency_cm-1": 276, "symmetry": "Eu (⊥ c)", "relative_intensity": 1, "raman_active": false, "kinetic_energy": "F 94%"}, {"frequency_cm-1": 280, "symmetry": "Eg", "relative_intensity": null, "raman_active": true, "kinetic_energy": "F 95%", "motion": "stretches Zn–F"}, {"frequency_cm-1": 296, "symmetry": "Eg", "relative_intensity": null, "raman_active": true, "kinetic_energy": "F 58%, Zn 22%, Mg 21%"}, {"frequency_cm-1": 304, "symmetry": "Eu (⊥ c)", "relative_intensity": 35, "raman_active": false, "kinetic_energy": "F 43%, Zn 24%, Ca 18%"}, {"frequency_cm-1": 310, "symmetry": "A2u (∥ c)", "relative_intensity": 13, "raman_active": false, "kinetic_energy": "Ca 53%, F 33%"}, {"frequency_cm-1": 326, "symmetry": "Eg", "relative_intensity": null, "raman_active": true, "kinetic_energy": "F 99%"}, {"frequency_cm-1": 336, "symmetry": "Eu (⊥ c)", "relative_intensity": 4, "raman_active": false, "kinetic_energy": "F 91%"}, {"frequency_cm-1": 350, "symmetry": "A2u (∥ c)", "relative_intensity": 23, "raman_active": false, "kinetic_energy": "F 85%", "motion": "stretches Zn–F"}, {"frequency_cm-1": 365, "symmetry": "A2g", "relative_intensity": null, "raman_active": false, "kinetic_energy": "F 83%", "motion": "stretches Zn–F"}, {"frequency_cm-1": 383, "symmetry": "Eg", "relative_intensity": null, "raman_active": true, "kinetic_energy": "F 74%, Mg 21%", "motion": "stretches Zn–F"}, {"frequency_cm-1": 384, "symmetry": "Eu (⊥ c)", "relative_intensity": 100, "raman_active": false, "kinetic_energy": "F 64%, Mg 29%", "motion": "stretches Zn–F"}, {"frequency_cm-1": 397, "symmetry": "A1g", "relative_intensity": null, "raman_active": true, "kinetic_energy": "F 100%"}, {"frequency_cm-1": 405, "symmetry": "A1u", "relative_intensity": null, "raman_active": false, "kinetic_energy": "F 99%"}, {"frequency_cm-1": 423, "symmetry": "A2u (∥ c)", "relative_intensity": 45, "raman_active": false, "kinetic_energy": "Mg 54%, F 44%", "motion": "stretches Mg–F"}, {"frequency_cm-1": 454, "symmetry": "Eu (⊥ c)", "relative_intensity": 32, "raman_active": false, "kinetic_energy": "F 57%, Mg 40%", "motion": "stretches Mg–F"}, {"frequency_cm-1": 455, "symmetry": "Eg", "relative_intensity": null, "raman_active": true, "kinetic_energy": "F 54%, Mg 45%", "motion": "stretches Mg–F"}, {"frequency_cm-1": 459, "symmetry": "A1g", "relative_intensity": null, "raman_active": true, "kinetic_energy": "F 100%"}, {"frequency_cm-1": 487, "symmetry": "A1u", "relative_intensity": null, "raman_active": false, "kinetic_energy": "F 81%, Ca 19%"}, {"frequency_cm-1": 527, "symmetry": "A2g", "relative_intensity": null, "raman_active": false, "kinetic_energy": "F 52%, Mg 40%", "motion": "stretches Mg–F"}]}, "ground_state": {"method": "r²SCAN", "program": "dft", "energy_above_hull_meV_per_atom": 21, "magnetic_order": "none"}, "notes_on_the_results": {"notes": ["The Born charges, as means over directions and each element's atoms, are 2.39 for Ca, 1.98 for Mg, 2.16 for Zn and −1.09 for F. A line's dipole needn't follow from the mean Born charges, since their principal values run from −1.42 to −0.76 for F."]}, "run_times": {"this_property": ["r²SCAN DFPT Γ-point phonons, permittivity and Born charges with their ground state (18 atoms, 48 k-points, further k-points of its own for the field's response): 32 s on 16 vCPUs (Intel Xeon)."]}}